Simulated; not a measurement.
{"formula": "Cs2Zn3O4", "space_group": "Ibam", "property": "relaxed structure and formation energy", "method": {"name": "r²SCAN", "program": "dft", "known_error": "On oxides and halides in our tests, it missed measured formation enthalpies by 0.07 eV per atom and volumes by 1% on average. Its competing phases and elements may have used any of our builds. Put on one zero, their energies agreed within 0.13 meV per atom in nine of ten, but about one magnetic run in fifty ended in another state."}, "notes": ["A learned potential took the relaxation's first steps, and DFT finished it. No distortion of lower symmetry was looked for, except any that an order of spins or orbitals brings, so the crystal may be unstable against one.", "The hull is built from a list of measured and predicted phases of these elements, in the same method. Most of those were relaxed by a learned potential and then loosely by DFT, which in a few left the potential's cell as it was.", "A label such as Zn1 counts that element's sites, in the structure's order.", "The formation energy is relative to bcc Cs, hcp Zn and O₂ molecules.", "The gap in r²SCAN is typically 20 to 30% too narrow, by our tests."], "structure": {"cell": {"a": 5.231, "b": 9.681, "c": 12.172}, "sites": [["Cs", "8j", 0.2495, 0.3778, 0], ["Zn", "4a", 0, 0, 0.25], ["Zn", "8g", 0, 0.2913, 0.25], ["O", "16k", 0.2094, 0.1389, 0.1681]], "relaxed_in": "r²SCAN", "before_relaxation": {"source": "a calculated one from the Open Quantum Materials Database", "space_group": "Ibam", "cell": {"a": 5.253, "b": 9.717, "c": 12.18}, "sites": [["Cs", "8j", 0.2489, 0.3784, 0], ["Zn", "4a", 0, 0, 0.25], ["Zn", "8g", 0, 0.2921, 0.25], ["O", "16k", 0.2099, 0.1384, 0.1653]]}}, "values": {"formation_energy_eV_per_atom": -1.529, "energy_above_hull_meV_per_atom": 0, "cohesive_energy_eV_per_atom": 3.43, "band_gap_eV": 2.67, "gap_is_direct": true, "least_direct_gap_eV": 2.67, "density_g_per_cm3": 5.67, "volume_Å3_per_atom": 17.12, "magnetic_order": "none", "dimensions_of_bonding": 3, "is_polar": false, "nearest_neighbours_Å": {"Zn–O": 1.94, "Cs–O": 3.1}, "neighbours": {"Cs": "8 O at 3.10 to 3.49 Å and 2 Zn at 3.42 Å [CsO₈ cube; 2 more O at 4.05 Å]", "Zn1": "4 O at 2.00 Å [ZnO₄ tetrahedron, angles 96 to 120°]", "Zn2": "4 O (2 at 1.94 and 2 at 2.09 Å) [ZnO₄, with angles of 90, 95, 114 and 139°]", "O": "3 Zn (1 at 1.94, 1 at 2.00 and 1 at 2.09 Å) and 4 Cs at 3.10 to 3.49 Å"}, "shortest_distances_of_other_pairs_Å": {"Zn–Zn": 2.73, "Cs–Cs": 3.52}, "lowest_mixture_of_other_formulas": [{"formula": "Cs2ZnO2", "space_group": "P2_1/c", "share_of_atoms": 0.556, "formation_energy_eV_per_atom": -1.434, "structure_is_from": "the Materials Project"}, {"formula": "ZnO", "space_group": "P6_3mc", "share_of_atoms": 0.444, "formation_energy_eV_per_atom": -1.636, "structure_is_from": "the Materials Project"}], "energy_above_that_mixture_meV_per_atom": -5}, "notes_on_the_results": {"notes": ["Through its 4 O, Zn1 shares edges with 2 Zn, and corners with 4 Zn (Zn–O–Zn 114°). Through its 4 O, Zn2 shares edges with 3 Zn, and corners with 2 Zn (Zn–O–Zn 114°). That count leaves out Cs.", "Another structure of this formula, one built by analogy with a form of Rb₂Zn₃O₄, in space group C2/c, lies 4 meV per atom above the crystal, which counts as a tie, and its volume is about 3% smaller.", "The relaxed crystal is itself among the listed phases, one from OQMD.", "No moments survive from a start with parallel spins.", "The band gap is direct, at Γ."]}, "run_times": {"relaxation_and_ground_state": ["The learned potential PET-MAD, first guess at the structure, which DFT may not use (18 atoms): 15 s on 4 vCPUs (AMD EPYC).", "r²SCAN single point, 2 runs (18 atoms): 32 s (45 k-points, spin-polarised) and 33 s (135 k-points) on 4 vCPUs (Intel Xeon).", "r²SCAN relaxation (18 atoms, 45 k-points, 5 steps): 13 s on 4 vCPUs (Intel Xeon Platinum 8488C).", "r²SCAN single point with band energies, 3 runs (18 atoms, 45 k-points): from 7 s (bands at 5 k-points) to 27 s (bands at 55 k-points) on 4 vCPUs, summing to 49 s.", "Together these used 9.5 vCPU-minutes."]}}